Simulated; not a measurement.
{"formula": "Sc4Fe7Ge6", "space_group": "Im-3m", "property": "magnetic ground state among collinear orders", "method": {"name": "r²SCAN", "program": "dft", "known_error": "On metals of V to Ni other than oxides and halides in our tests, it told rightly whether a magnet has a net moment or is an antiferromagnet in 82 of 96, made strong magnets' net moments 14% too large on average, and gave moments to 13 of 22 that have no magnetic order. Its competing phases and elements may have used any of our builds. Put on one zero, their energies agreed within 0.13 meV per atom in nine of ten, but about one magnetic run in fifty ended in another state."}, "notes": ["The moments are spins alone, and a site's is that within a sphere whose radius is about 0.4 of its atom's shortest bond.", "A label such as Fe1 counts that element's sites, in the structure's order.", "Moments that are too large can reverse the polarisation's sign, as they do in iron.", "r²SCAN puts the magnetic metals Cr, Fe and Co too low in energy beside many of their compounds, so one that has been made can seem unstable, most of all where that element is among its competing phases.", "In our tests r²SCAN made most magnetic metals' net moments too large, a few by over half. A weak moment can be several times too large, and even a large one may not be real."], "caution": "Some of these results are doubtful; see the notes after them.", "values": {"magnetic_order": "ferrimagnetic", "kind_of_order_is_decided_in_this_method": true, "net_moment_μB_per_formula_unit": 8.34, "magnetisation_T": 0.39, "site_moments_μB": {"Sc": -0.24, "Fe1": -2.53, "Fe2": 2.17, "Ge": -0.04}, "spin_polarisation_at_fermi_level_percent": -2, "list_of_orders": [{"order": "the ground state's order (spins opposed in none of the Fe2–Fe2 pairs at 2.83 Å and all of the Fe1–Fe2 pairs at 4.48 Å)", "energy_meV_per_magnetic_atom": -63}, {"order": "spins opposed in 1/3 of the Fe2–Fe2 pairs at 2.83 Å and 5/6 of the Fe1–Fe2 pairs at 4.48 Å", "energy_meV_per_magnetic_atom": -34}, {"order": "spins opposed in 1/3 of the Fe2–Fe2 pairs at 2.83 Å and half of the Fe1–Fe2 pairs at 4.48 Å", "energy_meV_per_magnetic_atom": -18.0}, {"order": "parallel spins", "energy_meV_per_magnetic_atom": 0}, {"order": "spins opposed in all of the Fe2–Fe2 pairs at 2.83 Å and half of the Fe1–Fe2 pairs at 4.48 Å", "energy_meV_per_magnetic_atom": 8.1}]}, "structure": {"cell": {"a": 7.95}, "sites": [["Sc", "8c", 0.25, 0.25, 0.25], ["Fe", "2a", 0, 0, 0], ["Fe", "12d", 0.25, 0, 0.5], ["Ge", "12e", 0.3175, 0, 0]], "relaxed_in": "r²SCAN", "starting_structure": "a guess, made by putting other elements into another crystal's structure, and relaxing or resizing it with learned potentials"}, "ground_state": {"method": "r²SCAN", "program": "dft", "energy_above_hull_meV_per_atom": 110}, "notes_on_the_results": {"notes": ["By their coarse meshes of k-points, the list's energies can be several meV off.", "The polarisation is averaged over about 0.1 eV, and is negative since it favours the minority spin.", "Spins are parallel out to 3.98 Å, and opposed in all of the Fe1–Fe2 pairs at 4.44 Å and in none of the Fe2–Fe2 pairs at 4.87 Å.", "This is the lowest state found from 19 collinear starts. The list's distances and energies, per Fe, are from rougher runs with fewer k-points, on the structure relaxed from parallel spins. With the two compared states relaxed and with the full k-points, this state lies 67 meV per Fe below parallel spins. The list leaves out further states, from −3.4 up."]}}